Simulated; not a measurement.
{"formula": "C8H12Ag2N4O6S", "space_group": "C2/c", "property": "effective masses", "method": {"name": "r²SCAN+rVV10 without spin–orbit coupling or phonons, as the bare bands' conductivity masses, averaged over each edge's carriers at 300 K", "program": "The DFT code and BoltzTraP2 26.3.1"}, "notes": ["A carrier's mass is the harmonic mean over directions.", "The distance to the next band is the least at one k-point, among the states within 0.1 eV of the edge.", "A density-of-states mass gives the effective density of states at 300 K, and can lie under the conductivity mass where a band isn't parabolic.", "Values are capped at 50 mₑ. A heavier mass is only rough, and the interpolation's noise can make it far too light.", "Coordinates of k are in the reciprocal axes of the conventional cell.", "The remaining notes are on the crystal's structure and ground state.", "r²SCAN+rVV10 puts Cu's and Ag's filled d levels too high, so such a compound's gap is typically 0.6 to 1.1 eV too narrow, and can close."], "caution": "Some of these results are doubtful; see the notes after them.", "values": {"electron_mass_mₑ": 1.8, "electron_masses_by_direction_mₑ": {"along a": 0.93, "along b": 1.8, "normal to the ab plane": "over 50"}, "electron_density_of_states_mass_mₑ": 4.6, "effective_density_of_conduction_states_at_300_K_per_cm3": 2.5e+20, "conduction_bottom_at": "zone-boundary point k = (0.5, 0.5, −0.5)", "distance_to_the_next_conduction_band_eV": 0.23, "hole_mass_mₑ": 3.3, "hole_masses_by_direction_mₑ": {"at 4° from a": 2.2, "along b": 3.2, "at 4° from the normal to the ab plane": 7.0}, "hole_density_of_states_mass_mₑ": 3.0, "effective_density_of_valence_states_at_300_K_per_cm3": 1.3e+20, "valence_top_at": "Γ", "distance_to_the_next_valence_band_eV": 0.0}, "structure": {"cell": {"a": 11.177, "b": 8.682, "c": 13.687, "beta": 105.69}, "sites": [["Ag", "8f", 0.0829, 0.1418, 0.4987], ["C", "8f", 0.1026, 0.319, 0.9129], ["C", "8f", 0.113, 0.395, 0.0753], ["C", "8f", 0.201, 0.4155, 0.912], ["C", "8f", 0.2106, 0.4926, 0.0741], ["O", "8f", 0.0597, 0.0657, 0.1872], ["O", "8f", 0.0952, 0.2624, 0.3188], ["O", "8f", 0.1719, 0.7837, 0.2144], ["N", "8f", 0.0595, 0.3078, 0.9948], ["N", "8f", 0.2446, 0.0015, 0.507], ["H", "8f", 0.0589, 0.2493, 0.8475], ["H", "8f", 0.0768, 0.3866, 0.141], ["H", "8f", 0.1396, 0.1113, 0.7119], ["H", "8f", 0.2381, 0.4197, 0.8468], ["H", "8f", 0.2561, 0.2092, 0.7066], ["H", "8f", 0.2542, 0.4364, 0.6389], ["S", "4e", 0, 0.1635, 0.25]], "relaxed_in": "r²SCAN+rVV10", "starting_structure": "a measured one from the Crystallography Open Database"}, "ground_state": {"method": "r²SCAN+rVV10", "program": "dft", "energy_above_hull_meV_per_atom": 245, "magnetic_order": "none"}, "notes_on_the_results": {"notes": ["Electrons, whose edge lies at the zone-boundary point k = (0.5, 0.5, −0.5): 0.93 mₑ along a, 1.82 along b and 1200 normal to the ab plane, with a harmonic mean of 1.85. Their density-of-states mass, with all bands and valleys, is 4.61 mₑ. At the edge's own wavevector, the next band lies 0.62 eV higher. Among the states within 0.1 eV of the edge, that vertical distance falls to about 0.23 eV.", "The gap of these bands, 1.45 eV, is well under HSE06's with spin–orbit coupling, 2.64, so their edges may be other states than the real ones, or have other shapes.", "The remaining notes are on the crystal's structure and ground state.", "Its volume ends 5% smaller than in the measured structure from which it began. The calculation leaves out thermal and zero-point expansion."], "on_the_method": {"known_error": "We have no test on bands as narrow as its holes', whose masses depend strongly on the functional, and whose real carriers often hop as small polarons."}}, "run_times": {"this_property": ["r²SCAN+rVV10 single point with band energies, 6 runs (66 atoms, 16 k-points): from 15 s (bands at 23 k-points) to 2.3 min (bands at 320 k-points) on 16 vCPUs (AMD EPYC), summing to 6.4 min.", "BoltzTraP2, band interpolation and Boltzmann transport (66 atoms, 8 bands, 494 irreducible k-points): 19 s on 4 vCPUs (Intel Xeon).", "Together these used 1.7 vCPU-hours."]}}